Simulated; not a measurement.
{"formula": "Hf4C2TeS", "space_group": "P-6m2", "property": "Bader charges", "method": {"name": "r²SCAN, with Bader's analysis of the density", "program": "our DFT code", "known_error": "In our tests on over 100 crystals, our DFT code's and VASP's mean charges of an element differed by 0.01 e in the median, and by about 0.3 e at most, in perchlorates, where our DFT code's match a calculation with all the electrons."}, "notes": ["Sites are numbered by element in the order of the structure's list, and are given only where an element's atoms differ by 0.05 e or more.", "A Bader charge is not an oxidation state: in a salt it's usually smaller, and in an alloy it also counts how the atoms share the space.", "Our own script averages the atoms' charges, and gives any maximum of the density on a bond between two like atoms of a non-metal or metalloid to those atoms.", "Electrons between the atoms, as in an electride, count as an atom's unless the density has a maximum there.", "The values leave out spin–orbit coupling."], "values": {"mean_charges_e": {"Hf": 1.79, "C": -2.28, "Te": -1.16, "S": -1.43}, "charges_of_unlike_sites_e": {"Hf1": 1.87, "Hf2": 1.71}, "mean_basin_volumes_Å3": {"Hf": 12.8, "C": 14.8, "Te": 27.3, "S": 21.3}}, "structure": {"cell": {"a": 3.45, "c": 12.562}, "sites": [["Hf", "2g", 0, 0, 0.3569], ["Hf", "2h", "1/3", "2/3", 0.1707], ["C", "2i", "2/3", "1/3", 0.2649], ["Te", "1a", 0, 0, 0], ["S", "1d", "1/3", "2/3", 0.5]], "relaxed_in": "r²SCAN", "starting_structure": "a calculated one from the Open Quantum Materials Database"}, "ground_state": {"method": "r²SCAN", "program": "our DFT code", "energy_above_hull_meV_per_atom": 26, "magnetic_order": "none"}, "run_times": {"this_property": ["Our DFT code, r²SCAN single point with Bader charges (8 atoms, 784 k-points): 32 s on 4 vCPUs (AMD EPYC)."]}}